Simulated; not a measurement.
{"formula": "LiBaNiF6", "space_group": "Cc", "property": "magnetic ground state among collinear orders", "method": {"name": "r²SCAN+U (U = 2.4 eV on Ni)", "program": "dft", "known_error": "On oxides and halides with a U in our tests, it told rightly whether a magnet has a net moment or is an antiferromagnet in 158 of 184, missed measured ordered moments by 0.3 μB on average, and gave an order to 10 of 11 that really have none. Its competing phases and elements may have used any of our builds. Put on one zero, their energies agreed within 0.13 meV per atom in nine of ten, but about one magnetic run in fifty ended in another state."}, "notes": ["The moments are spins alone, and a site's is that within a sphere whose radius is about 0.4 of its atom's shortest bond.", "A label such as F2 counts that element's sites, in the structure's order.", "In our tests on five chlorides and bromides, the gap in r²SCAN with a U was up to 1.5 eV too narrow. We have tested no fluoride, whose gap may be several eV too narrow.", "With a U, an order of the d orbitals can distort a crystal far more than it really does."], "caution": "Some of these results are doubtful; see the notes after them.", "values": {"magnetic_order": "ferromagnetic", "kind_of_order_is_decided_in_this_method": false, "net_moment_μB_per_formula_unit": 1.0, "magnetisation_T": 0.09, "site_moments_μB": {"Ni": 0.91, "F2": 0.07, "F3": -0.03, "F6": 0.07}, "list_of_orders": [{"order": "parallel spins", "energy_meV_per_magnetic_atom": 0}, {"order": "spins opposed in none of the Ni–Ni pairs at 5.05 Å, none at 5.24 Å, half at 6.23 Å and half at 6.37 Å", "energy_meV_per_magnetic_atom": 0.1}, {"order": "spins opposed in none of the Ni–Ni pairs at 5.05 Å, none at 5.24 Å, all at 6.23 Å and all at 6.37 Å", "energy_meV_per_magnetic_atom": 0.3}, {"order": "spins opposed in all of the Ni–Ni pairs at 5.05 Å, half at 5.24 Å, half at 6.23 Å and all at 6.37 Å", "energy_meV_per_magnetic_atom": 0.5}]}, "structure": {"cell": {"a": 5.051, "b": 9.178, "c": 11.127, "beta": 91.58}, "sites": [["Li", "4a", 0, 0.1557, 0], ["Ba", "4a", 0.0028, 0.4993, 0.2459], ["Ni", "4a", 0.0132, 0.1692, 0.499], ["F", "4a", 0.1409, 0.019, 0.4095], ["F", "4a", 0.1944, 0.3112, 0.3932], ["F", "4a", 0.2174, 0.3233, 0.9047], ["F", "4a", 0.3126, 0.1884, 0.592], ["F", "4a", 0.3498, 0.1959, 0.0899], ["F", "4a", 0.4077, 0.4939, 0.1092]], "relaxed_in": "r²SCAN+U (U = 2.4 eV on Ni)", "starting_structure": "a calculated one from the Open Quantum Materials Database"}, "ground_state": {"method": "r²SCAN+U", "program": "dft", "energy_above_hull_meV_per_atom": 47}, "notes_on_the_results": {"notes": ["By their coarse meshes of k-points, the list's energies can be several meV off.", "The lowest orders that were compared lie within 1 meV per magnetic atom of each other, so in this method the crystal would order only below about 10 K, if at all, unless other pairs of spins couple more strongly.", "The crystal's relaxation began in space group P-31c with 18 atoms in the primitive cell, and didn't keep that symmetry.", "The magnetic order is undecided, since the lowest states are too close to rank with confidence. One of them has opposed spins and no net moment, and the values are for another.", "This is the lowest state found from 18 collinear starts. The list's distances and energies, per Ni, are from rougher runs with fewer k-points, on the structure relaxed from parallel spins. The gap depends on the order: in r²SCAN+U and on the same k-points, another state, with opposed spins and no net moment, has a gap that is 0.07 eV wider. The list leaves out further states, from +0.5 up.", "The electrons with a U may settle in several states, and this is the lowest that a search found in this cell. The orbitals with a U have less symmetry than the starting structure, and the atoms were free to follow. With parallel spins, the high-spin state, with moments of up to 2.2 μB, lies 16 meV per atom higher."]}}